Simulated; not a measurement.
{"formula": "Sc3Hf3FeTe2", "space_group": "Amm2", "property": "electric field gradients and quadrupole couplings", "method": {"name": "r²SCAN", "program": "dft", "known_error": "In our tests on 74 crystals, none a known magnet or with a U, 83 quadrupole couplings lay typically 10% from the measured ones, but small ones can be far off, and in four salts with nearly degenerate d orbitals Fe's Mössbauer splittings were mostly 1.6 to 3 times too large."}, "notes": ["The gradients are for atoms at rest. Vzz is the tensor's principal value of largest size. A coupling is the size of eQVzz/h, for the isotope's tabulated quadrupole moment Q (Stone, IAEA, INDC(NDS)-0833, 2021). A site's number counts its element's sites in the structure's order.", "Spin–orbit coupling is left out, which can move the gradients at and beside Hf and Te. In our tests it moved some heavy elements' by next to nothing, and Bi's in Bi₂Se₃ by over half.", "The gradients are those of the magnetic state, whose order, uneven filling of the orbitals or slight distortion can give a site a gradient or an asymmetry that the structure's symmetry forbids. Where it makes a site's atoms differ, the largest is given. An NQR line leaves out the hyperfine field of that order, which would split it.", "The remaining notes are on the crystal's structure and ground state.", "r²SCAN can give a metal moments that are too large, or that the real one lacks, and can choose the wrong order."], "caution": "Some of these results are doubtful; see the notes after them.", "structure": {"cell": {"a": 3.684, "b": 13.522, "c": 7.676}, "sites": [["Sc", "2a", 0, 0, 0], ["Sc", "4d", 0, 0.1979, 0.4075], ["Hf", "2b", 0.5, 0, 0.3723], ["Hf", "4e", 0.5, 0.1183, 0.7189], ["Fe", "2a", 0, 0, 0.6197], ["Te", "4e", 0.5, 0.1663, 0.1046]], "relaxed_in": "r²SCAN", "starting_structure": "a calculated one from the Open Quantum Materials Database"}, "values": {"sites": {"Sc1": {"Vzz_1e21_V_per_m2": -4.24, "asymmetry": 0.36, "Vzz_axis": "along c (towards a neighbouring Fe)", "isotope": "45Sc", "quadrupole_coupling_size_MHz": 22.6, "highest_NQR_line_MHz": 4.77}, "Sc2": {"Vzz_1e21_V_per_m2": -3.34, "asymmetry": 0.75, "Vzz_axis": "towards a neighbouring Fe", "isotope": "45Sc", "quadrupole_coupling_size_MHz": 17.8, "highest_NQR_line_MHz": 3.58}, "Hf1": {"Vzz_1e21_V_per_m2": -13.6, "asymmetry": 0.26, "isotope": "177Hf", "quadrupole_coupling_size_MHz": 1104, "highest_NQR_line_MHz": 235}, "Hf2": {"Vzz_1e21_V_per_m2": -12.5, "asymmetry": 0.44, "isotope": "177Hf", "quadrupole_coupling_size_MHz": 1019, "highest_NQR_line_MHz": 214}, "Fe": {"Vzz_1e21_V_per_m2": 4.63, "asymmetry": 0.62}, "Te": {"Vzz_1e21_V_per_m2": -12.2, "asymmetry": 0.17}}}, "ground_state": {"method": "r²SCAN", "program": "dft", "energy_above_hull_meV_per_atom": 69, "magnetic_order": "ferromagnetic", "kind_of_order_is_decided_in_this_method": false}, "notes_on_the_results": {"notes": ["At Hf1, Hf2, Fe and Te, a coarser mesh of k-points may change the gradient by up to a quarter, or by 0.04 × 10²¹ V/m² where it is small.", "The remaining notes are on the crystal's structure and ground state.", "The crystal's relaxation began in space group P-62m with 9 atoms in the primitive cell, and didn't keep that symmetry.", "The magnetic order is undecided, since the lowest states are too close to rank with confidence."]}, "run_times": {"this_property": ["r²SCAN single point with electric field gradients, 2 runs (18 atoms, spin-polarised): 3.7 min (240 k-points) and 5.0 min (504 k-points) on 16 vCPUs (AMD EPYC)."]}}